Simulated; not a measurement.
{"formula": "CrRh2Pt", "space_group": "I-4m2", "property": "magnetocrystalline anisotropy and orbital moments", "method": {"name": "r²SCAN with spin–orbit coupling, in the projected form, by second variation, summed by tetrahedra", "program": "dft", "known_error": "On 20 ferromagnetic metals in our tests, given their measured structures and orders, it had the measured easy direction for 16 and the anisotropy constant within a factor of two for 10, but another order can reverse its sign. r²SCAN has no unique form for spins that can tilt. On 60 random magnets with small cells, in the DFT code but with smearing, older PAW data and coarser k-meshes, the spin–orbit part in its multicollinear form, which we trust less, differed from the projected form's by a median of 21%, and had the other sign for 6. In the projected form, second variation came within 10% of self-consistent runs for 56 of the 58 of those that had both."}, "notes": ["With so heavy an element, second variation can be a third off a self-consistent result.", "The anisotropy is for 0 K, and includes the dipolar energy. We haven't tested the orbital moments against measurements.", "The remaining notes are on the crystal's structure and ground state.", "r²SCAN puts the magnetic metals Cr, Fe and Co too low in energy beside many of their compounds, so one that has been made can seem unstable, most of all where that element is among its competing phases.", "r²SCAN can give a metal moments that are too large, or that the real one lacks, and can choose the wrong order."], "caution": "The crystal's structure or ground state is in some doubt; see the notes after the results.", "values": {"anisotropy_constant_MJ_per_m3": -4.84, "anisotropy_energy_meV_per_magnetic_atom": -1.7, "easy_plane_at_right_angles_to": "c", "direction_is_clear_of_the_k_point_error": true, "orbital_moments_μB": {"spins along c": {"Cr": 0.021}, "spins along a": {"Cr": 0.028}}}, "structure": {"cell": {"a": 3.814, "c": 7.7}, "sites": [["Cr", "2a", 0, 0, 0], ["Rh", "2b", 0, 0, 0.5], ["Rh", "2c", 0, 0.5, 0.25], ["Pt", "2d", 0, 0.5, 0.75]], "relaxed_in": "r²SCAN", "starting_structure": "a calculated one from the Alexandria database"}, "ground_state": {"method": "r²SCAN", "program": "dft", "energy_above_hull_meV_per_atom": 44, "magnetic_order": "antiferromagnetic"}, "notes_on_the_results": {"notes": ["In the calculated order, spins are parallel out to 3.81 Å, and opposed in all of the Cr–Cr pairs at 4.70 Å and in none at 5.39 Å. The real crystal's pattern can be another.", "Spin–orbit coupling is added to the collinear state by second variation. In r²SCAN the spin moments within atomic spheres are Cr ±2.86 μB.", "The spins lie in the plane at right angles to c. Along c they cost 1.69 meV per magnetic atom more, so K = −4.84 MJ/m³, to within about 0.38 from the k-points and how they are summed.", "In meV per magnetic atom, the energy along a less that along c is made of −1.37 from spin–orbit coupling in second variation with smearing, −0.27 from removing the smearing and −0.05 from the dipolar fields between the atoms (without a sample's shape). Half the change in each element's spin–orbit energy is Cr −0.04, Rh −0.33, Pt −0.98. That splits what two elements cause together equally between them, and would add up to the first part if second order were exact.", "Orbital moments are means over a site's atoms, projected on orthogonalised (Löwdin) atomic orbitals, in second variation, and positive where parallel to the atom's spin.", "The dipolar part is summed over the spin density of the run without spin–orbit coupling. It leaves out each atom's field on itself, taking an atom to be all the points that lie nearest to it.", "In its projected form, r²SCAN sees the spin density only along the direction that is being tested, so a tilt of the spins away from that direction has no exchange field.", "The finest k-mesh has 11,664 points. The directions' energies are summed on it by tetrahedra, which have no smearing but converge more slowly with the k-mesh. The density, the spin and orbital moments and the elements' shares have a Gaussian smearing of 0.1 eV. The PAW data and the cutoff, of 627 eV, are the defaults of the DFT code.", "The remaining notes are on the crystal's structure and ground state.", "Another structure of this formula, one from Alexandria in space group P4/mmm, lies 42 meV per atom below the crystal."]}, "run_times": {"this_property": ["r²SCAN single point (8 atoms, 432 k-points, spin-polarised): 71 s on 4 vCPUs (Intel Xeon).", "NumPy and SciPy, dipolar sum over the spin density: 5 s on 4 vCPUs (Intel Xeon).", "r²SCAN single point with force-theorem magnetic anisotropy, continued from the converged state, 2 runs (8 atoms, 432 k-points, spin-polarised): 5.8 min (3,456-point k-mesh for the non-self-consistent bands) and 14 min (11,664-point k-mesh for the non-self-consistent bands) on 4 vCPUs (Intel Xeon).", "Together these used 85 vCPU-minutes."]}}